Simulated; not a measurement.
{"material": "amorphous Mg₀.₉Ge₀.₁O₀.₆₇N₀.₂₉ on Si", "family": "amorphous insulators on silicon, germanium and other cubic channels", "design": {"channel": "Si", "host": "Mg", "guest": "Ge", "share": 0.1, "nitrogen": 0.3}, "what": "one cell of amorphous Mg₀.₉Ge₀.₁O₀.₆₇N₀.₂₉", "formula": "Mg62Ge7N20O46", "method": "Quenched from the melt with the learned potential PET-MAD, which also gave the vibrations, and relaxed with its cell in r²SCAN (our DFT code). The gap with vibrations is from one snapshot, so its difference from the gap at rest is noisy. A gap is at Γ. It passes over one filled level for every 20 anions, and up to as many empty ones that are spread over fewer than ten atoms. The optical permittivity is from r²SCAN in VASP.", "check_against_measurements": {"summary": "This method failed its check, against internal photoemission from one group on 12 channels and photoemission from seven groups on silicon. Between channels, a change in the insulator's conduction edge over the channel's valence edge was 0.68 eV off (root mean square), where 0.5 was allowed and predicting no change gives 0.70. A change of insulator was 0.69 eV off for electrons, against 0.64, and 0.87 for holes, against 0.92. Without silica, both were about twice as far off as predicting no change. Against internal photoemission, the conduction edges of insulators other than silica lay 0.5 eV too low on silicon, on average, and 0.5 eV too high on germanium. Barriers for holes were 0.7 eV too high on average, and Al₂O₃'s and HfO₂'s on silicon 0.9 to 2.3 eV too high. Nine of the alloy channels weren't compared, SiGe among them. The channel's gap, which the barrier for electrons subtracts, is unchecked, as are the density, the permittivity and the bonds.", "properties": {}}, "caveats": ["By our own rule, a cell is partly crystallised if its cations' strongest Bragg peak is over half a perfect crystal's. Glassy ones have 0.15 to 0.4 of it, and some lie between.", "The hybrid's gaps of these glasses can miss those of real films by about 2 eV either way. Silica's is 9.9 eV against a measured 8.9 (Afanas'ev and Stesmans, 2000)."], "quench_ps": 13.8, "partly_crystallised": false, "density_g_cm3": 3.057, "optical_permittivity_zz": 3.473, "gap_ev": {"r2scan": 1.91, "hse06": 2.686, "dielectric_dependent_pbe0": 3.711, "dielectric_dependent_pbe0_with_vibrations": 3.621}, "cations": {"Ge": {"anions_around": 3.857, "median_bond_angstrom": 1.838}, "Mg": {"anions_around": 4.29, "median_bond_angstrom": 2.046}}, "largest_force_left_ev_angstrom": 0.031, "structure_from_learned_potential": {"lattice_angstrom": [[11.779, 0.0, 0.0], [0.0, 11.779, 0.0], [0.0, 0.0, 11.779]], "sites_fractional": [["Mg", 0.3366, 0.7299, 0.1865], ["Mg", 0.4319, 0.802, 0.4481], ["Ge", 0.1845, 0.3976, 0.9154], ["N", 0.6399, 0.4855, 0.5843], ["Ge", 0.8788, 0.1001, 0.5767], ["Mg", 0.4725, 0.381, 0.8546], ["Mg", 0.1582, 0.6816, 0.3411], ["Mg", 0.0384, 0.3004, 0.2655], ["O", 0.1869, 0.3122, 0.1899], ["O", 0.0479, 0.6982, 0.2106], ["Mg", 0.4589, 0.5239, 0.6135], ["Mg", 0.2254, 0.8297, 0.5709], ["Mg", 0.6103, 0.3438, 0.0311], ["O", 0.341, 0.5355, 0.4955], ["O", 0.4494, 0.5965, 0.7647], ["Mg", 0.9247, 0.3809, 0.8718], ["Mg", 0.4785, 0.9976, 0.5429], ["O", 0.378, 0.8831, 0.6205], ["Mg", 0.8269, 0.0147, 0.3398], ["Ge", 0.2992, 0.4108, 0.2387], ["N", 0.3647, 0.3194, 0.3481], ["O", 0.5408, 0.4942, 0.971], ["N", 0.2706, 0.5641, 0.2419], ["O", 0.9928, 0.996, 0.8559], ["O", 0.5422, 0.5269, 0.2665], ["Ge", 0.9328, 0.8546, 0.9267], ["Mg", 0.5654, 0.8857, 0.2791], ["O", 0.4477, 0.2322, 0.9435], ["O", 0.2703, 0.7716, 0.421], ["O", 0.8991, 0.2221, 0.8726], ["Mg", 0.0475, 0.0402, 0.4174], ["Mg", 0.4277, 0.1869, 0.646], ["O", 0.0946, 0.2053, 0.3844], ["Mg", 0.1965, 0.5703, 0.5607], ["O", 0.4713, 0.7459, 0.2866], ["O", 0.398, 0.3844, 0.1255], ["O", 0.6068, 0.8988, 0.1121], ["Mg", 0.2681, 0.9919, 0.1054], ["Mg", 0.9338, 0.0608, 0.1392], ["N", 0.0637, 0.7707, 0.9008], ["O", 0.9415, 0.3963, 0.5108], ["O", 0.6723, 0.3562, 0.3718], ["Mg", 0.4278, 0.5947, 0.3678], ["Mg", 0.3856, 0.5323, 0.05], ["O", 0.0712, 0.4413, 0.8151], ["Mg", 0.7793, 0.2493, 0.749], ["Mg", 0.9761, 0.4976, 0.3905], ["Mg", 0.2908, 0.5854, 0.8147], ["O", 0.8998, 0.9512, 0.5193], ["Mg", 0.7769, 0.3726, 0.5151], ["Mg", 0.5235, 0.3622, 0.2679], ["O", 0.7251, 0.6028, 0.8345], ["N", 0.9608, 0.6444, 0.7102], ["O", 0.642, 0.3194, 0.8506], ["Mg", 0.0581, 0.8689, 0.1757], ["Mg", 0.5547, 0.6453, 0.884], ["Mg", 0.6497, 0.1141, 0.5938], ["O", 0.4339, 0.6963, 0.0513], ["Ge", 0.6501, 0.6312, 0.5545], ["Mg", 0.3129, 0.378, 0.4958], ["Mg", 0.4695, 0.1288, 0.327], ["O", 0.0897, 0.8767, 0.6694], ["Mg", 0.1201, 0.5535, 0.1471], ["O", 0.3283, 0.1006, 0.2148], ["O", 0.825, 0.1514, 0.4457], ["O", 0.838, 0.588, 0.3796], ["Ge", 0.8152, 0.6979, 0.7484], ["N", 0.1642, 0.2476, 0.9211], ["O", 0.1666, 0.3937, 0.5853], ["Mg", 0.5748, 0.1545, 0.8607], ["Mg", 0.2505, 0.314, 0.7061], ["O", 0.1056, 0.0262, 0.0734], ["Mg", 0.7612, 0.8302, 0.1691], ["Ge", 0.0854, 0.7403, 0.7436], ["N", 0.7934, 0.0702, 0.7025], ["Mg", 0.2798, 0.9277, 0.3441], ["Mg", 0.2413, 0.1991, 0.3127], ["N", 0.0208, 0.1406, 0.6238], ["N", 0.8204, 0.8383, 0.8165], ["O", 0.309, 0.4154, 0.8237], ["Mg", 0.8984, 0.3818, 0.1112], ["O", 0.6841, 0.0561, 0.9428], ["N", 0.5636, 0.205, 0.1862], ["O", 0.7274, 0.8791, 0.3295], ["O", 0.992, 0.4601, 0.2313], ["Mg", 0.0441, 0.1658, 0.8056], ["Mg", 0.566, 0.3244, 0.516], ["N", 0.5154, 0.6878, 0.5335], ["O", 0.4478, 0.9588, 0.3776], ["N", 0.5258, 0.074, 0.7208], ["O", 0.194, 0.989, 0.4707], ["Mg", 0.7083, 0.5079, 0.2811], ["Mg", 0.721, 0.2417, 0.255], ["Mg", 0.8946, 0.637, 0.2256], ["O", 0.0666, 0.6156, 0.4646], ["N", 0.2148, 0.6786, 0.694], ["Mg", 0.3086, 0.1512, 0.8853], ["Mg", 0.4624, 0.7544, 0.6942], ["Mg", 0.056, 0.2778, 0.5269], ["Mg", 0.7493, 0.8631, 0.4948], ["O", 0.2337, 0.8586, 0.1979], ["O", 0.506, 0.1606, 0.4917], ["Mg", 0.8357, 0.0719, 0.8787], ["Mg", 0.6782, 0.8847, 0.9509], ["Mg", 0.9894, 0.4639, 0.6654], ["Mg", 0.6509, 0.0692, 0.1083], ["O", 0.6321, 0.9464, 0.5596], ["O", 0.9668, 0.2327, 0.1365], ["Mg", 0.0389, 0.588, 0.9129], ["O", 0.7824, 0.096, 0.2037], ["Mg", 0.4128, 0.2153, 0.1072], ["N", 0.319, 0.9742, 0.9368], ["Mg", 0.3914, 0.9768, 0.7679], ["Mg", 0.915, 0.662, 0.5214], ["O", 0.6906, 0.2701, 0.6112], ["Mg", 0.4426, 0.8512, 0.9732], ["Mg", 0.7568, 0.5531, 0.0144], ["Mg", 0.1133, 0.1969, 0.0709], ["N", 0.5501, 0.8231, 0.8391], ["Mg", 0.6951, 0.4526, 0.7466], ["O", 0.4211, 0.351, 0.6241], ["N", 0.7687, 0.7197, 0.5972], ["Mg", 0.5665, 0.663, 0.1687], ["O", 0.8495, 0.4038, 0.73], ["Mg", 0.9331, 0.938, 0.6988], ["N", 0.8812, 0.8994, 0.0603], ["Mg", 0.6441, 0.9422, 0.7291], ["Mg", 0.1707, 0.0546, 0.6195], ["N", 0.7403, 0.657, 0.1497], ["N", 0.2751, 0.1422, 0.715], ["N", 0.2001, 0.5348, 0.9868], ["O", 0.9166, 0.4971, 0.9905], ["O", 0.7364, 0.3945, 0.1329], ["O", 0.9828, 0.9778, 0.2811], ["Mg", 0.1464, 0.9418, 0.9217]]}, "structure_after_r2scan": {"lattice_angstrom": [[12.143, -0.295, 0.155], [-0.295, 11.665, 0.054], [0.155, 0.054, 11.634]], "sites_fractional": [["Mg", 0.341, 0.7221, 0.1904], ["Mg", 0.4204, 0.8035, 0.4515], ["Ge", 0.1793, 0.3976, 0.9105], ["N", 0.6163, 0.4942, 0.5984], ["Ge", 0.8801, 0.0993, 0.5881], ["Mg", 0.4634, 0.3714, 0.8467], ["Mg", 0.1608, 0.6881, 0.3436], ["Mg", 0.0458, 0.2979, 0.2543], ["O", 0.1932, 0.2972, 0.1854], ["O", 0.0495, 0.7038, 0.2116], ["Mg", 0.4523, 0.5286, 0.6255], ["Mg", 0.2364, 0.8067, 0.5931], ["Mg", 0.6085, 0.349, 0.0231], ["O", 0.3452, 0.5404, 0.5032], ["O", 0.4387, 0.6174, 0.7657], ["Mg", 0.9268, 0.3774, 0.8815], ["Mg", 0.4934, 0.9982, 0.5436], ["O", 0.3843, 0.8768, 0.6198], ["Mg", 0.8192, 0.0269, 0.343], ["Ge", 0.2925, 0.4066, 0.2428], ["N", 0.3585, 0.3139, 0.3496], ["O", 0.5288, 0.488, 0.9577], ["N", 0.2607, 0.559, 0.2491], ["O", 0.0015, 0.994, 0.8526], ["O", 0.5522, 0.5281, 0.2749], ["Ge", 0.9293, 0.8584, 0.9207], ["Mg", 0.5699, 0.8841, 0.2905], ["O", 0.4306, 0.2257, 0.9403], ["O", 0.2622, 0.7868, 0.4303], ["O", 0.8958, 0.2161, 0.8841], ["Mg", 0.0392, 0.0432, 0.4122], ["Mg", 0.4319, 0.1869, 0.6405], ["O", 0.0786, 0.2104, 0.3821], ["Mg", 0.1933, 0.5559, 0.5599], ["O", 0.4689, 0.7439, 0.2899], ["O", 0.3957, 0.3911, 0.1305], ["O", 0.611, 0.8965, 0.1236], ["Mg", 0.2748, 0.9825, 0.1007], ["Mg", 0.918, 0.0647, 0.135], ["N", 0.0534, 0.7688, 0.8998], ["O", 0.9456, 0.3933, 0.5181], ["O", 0.6877, 0.3577, 0.3711], ["Mg", 0.4495, 0.5968, 0.3818], ["Mg", 0.3831, 0.5285, 0.0368], ["O", 0.0677, 0.4429, 0.8159], ["Mg", 0.775, 0.2469, 0.7657], ["Mg", 0.9777, 0.4955, 0.3898], ["Mg", 0.2866, 0.5909, 0.8147], ["O", 0.9012, 0.9564, 0.5195], ["Mg", 0.7987, 0.3247, 0.4906], ["Mg", 0.5109, 0.3671, 0.2605], ["O", 0.7263, 0.5995, 0.8354], ["N", 0.9518, 0.6453, 0.6987], ["O", 0.6345, 0.3116, 0.8535], ["Mg", 0.0722, 0.8777, 0.1853], ["Mg", 0.5611, 0.6399, 0.8751], ["Mg", 0.6557, 0.1249, 0.5951], ["O", 0.4358, 0.6923, 0.0531], ["Ge", 0.6462, 0.635, 0.5548], ["Mg", 0.3231, 0.3769, 0.5015], ["Mg", 0.4661, 0.1348, 0.3279], ["O", 0.0992, 0.8746, 0.6607], ["Mg", 0.121, 0.5548, 0.1513], ["O", 0.328, 0.0929, 0.2171], ["O", 0.8235, 0.1573, 0.4599], ["O", 0.8477, 0.587, 0.3754], ["Ge", 0.8141, 0.697, 0.744], ["N", 0.1608, 0.243, 0.9073], ["O", 0.1785, 0.3801, 0.5844], ["Mg", 0.5609, 0.1501, 0.8654], ["Mg", 0.2502, 0.3009, 0.7107], ["O", 0.1157, 0.0126, 0.0722], ["Mg", 0.7617, 0.838, 0.1719], ["Ge", 0.0743, 0.7342, 0.7399], ["N", 0.7905, 0.0768, 0.7113], ["Mg", 0.2888, 0.9387, 0.3411], ["Mg", 0.232, 0.1799, 0.3287], ["N", 0.0227, 0.1339, 0.6273], ["N", 0.8313, 0.8393, 0.8039], ["O", 0.3049, 0.4189, 0.8216], ["Mg", 0.8993, 0.3787, 0.1148], ["O", 0.6712, 0.0565, 0.9405], ["N", 0.5566, 0.2138, 0.1774], ["O", 0.7279, 0.8828, 0.3342], ["O", 0.997, 0.4529, 0.231], ["Mg", 0.0328, 0.1615, 0.8098], ["Mg", 0.5817, 0.3386, 0.5212], ["N", 0.5255, 0.7029, 0.5239], ["O", 0.4531, 0.9626, 0.3804], ["N", 0.5247, 0.0748, 0.717], ["O", 0.1989, 0.0342, 0.438], ["Mg", 0.713, 0.5139, 0.2857], ["Mg", 0.7084, 0.2556, 0.2382], ["Mg", 0.8967, 0.6464, 0.2229], ["O", 0.0688, 0.6119, 0.4664], ["N", 0.1976, 0.6666, 0.6982], ["Mg", 0.2992, 0.1424, 0.8825], ["Mg", 0.4851, 0.7672, 0.6921], ["Mg", 0.0586, 0.2795, 0.5294], ["Mg", 0.7493, 0.8636, 0.5], ["O", 0.2401, 0.8504, 0.2028], ["O", 0.5186, 0.1708, 0.4893], ["Mg", 0.8287, 0.0621, 0.8896], ["Mg", 0.678, 0.8832, 0.9602], ["Mg", 0.9742, 0.4692, 0.6718], ["Mg", 0.6438, 0.0708, 0.1093], ["O", 0.6417, 0.9547, 0.563], ["O", 0.973, 0.2298, 0.126], ["Mg", 0.047, 0.5876, 0.9215], ["O", 0.773, 0.1079, 0.206], ["Mg", 0.4045, 0.2186, 0.1087], ["N", 0.3184, 0.961, 0.9288], ["Mg", 0.3806, 0.9841, 0.7567], ["Mg", 0.9157, 0.6622, 0.5169], ["O", 0.6987, 0.2841, 0.6185], ["Mg", 0.4401, 0.8406, 0.958], ["Mg", 0.7701, 0.5569, 0.0132], ["Mg", 0.1169, 0.1867, 0.066], ["N", 0.5665, 0.8201, 0.841], ["Mg", 0.6952, 0.4396, 0.7373], ["O", 0.4219, 0.3514, 0.6361], ["N", 0.7695, 0.7161, 0.5924], ["Mg", 0.5689, 0.667, 0.1678], ["O", 0.8461, 0.4037, 0.7494], ["Mg", 0.9506, 0.9368, 0.6941], ["N", 0.8528, 0.9228, 0.036], ["Mg", 0.6467, 0.9549, 0.738], ["Mg", 0.1723, 0.0535, 0.6067], ["N", 0.7447, 0.6614, 0.15], ["N", 0.2817, 0.1289, 0.7078], ["N", 0.1987, 0.5335, 0.9881], ["O", 0.9222, 0.5, 0.997], ["O", 0.7393, 0.396, 0.1221], ["O", 0.9701, 0.9805, 0.2748], ["Mg", 0.1472, 0.9314, 0.9173]]}, "run_times": ["r²SCAN and HSE06 on the channel's crystal in our DFT code (8 atoms): 26 s on 16 vCPUs (Intel Xeon).", "melt, quench and vibrations of the glass with PET-MAD, 6 runs (135 atoms): 2,316 to 2,453 s each on 4 vCPUs (AMD EPYC).", "r²SCAN relaxation of the glass in our DFT code, 6 runs (135 atoms): 157 to 928 s each on 16 vCPUs (Intel Xeon).", "levels of the glass in our DFT code, once with HSE06 and twice with dielectric-dependent PBE0, 6 runs (135 atoms): 361 to 932 s each on 16 vCPUs (AMD EPYC, Intel Xeon).", "melt and quench of the insulator on the channel with PET-MAD, 10 runs (253 atoms): 505 to 1,545 s each on 16 vCPUs (AMD EPYC, Intel Xeon).", "r²SCAN relaxation of the stack in our DFT code, 10 runs (253 atoms): 168 to 289 s each on 16 vCPUs (AMD EPYC, Intel Xeon)."]}